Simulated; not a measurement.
{"formula": "Ti4Pt2In5", "space_group": "P2/m", "property": "plasma frequency and Fermi velocity", "method": {"name": "r²SCAN", "program": "The DFT code and BoltzTraP2 26.3.1", "known_error": "In our tests on 28 metals, its plasma frequencies missed the measured ones by 13% in the median and were mostly too high, most of all in the magnets Fe and FeSn, at 1.7 and 2.6 times the measured."}, "notes": ["BoltzTraP2 interpolated the bands from 720 irreducible k-points. The sums over the Fermi surface are at 300 K, without spin–orbit coupling. The plasma frequency is Drude's, unscreened. All electrons are taken to have one mean free path λ, which isn't calculated. Correlations that make electrons heavier are left out.", "These are the figures of the magnetic order that is given, and can change much with that order.", "The remaining notes are on the crystal's structure and ground state.", "r²SCAN can give a metal moments that are too large, or that the real one lacks, and can choose the wrong order."], "values": {"plasma_frequency_eV": 2.22, "rms_fermi_velocity_1e5_m_per_s": 3.3, "resistivity_times_mean_free_path_1e-16_ohm_m2": 36.0, "lowest_plasma_frequency_eV": 1.59, "highest_plasma_frequency_eV": 3.05, "resistivity_times_mean_free_path_along_best_axis_1e-16_ohm_m2": 22.2, "resistivity_times_mean_free_path_along_worst_axis_1e-16_ohm_m2": 58.3}, "structure": {"cell": {"a": 7.429, "b": 3.06, "c": 9.273, "beta": 94.44}, "sites": [["Ti", "2m", 0.2818, 0, 0.5675], ["Ti", "2m", 0.3055, 0, 0.139], ["Pt", "2n", 0.4202, 0.5, 0.362], ["In", "1b", 0, 0.5, 0], ["In", "2n", 0.0352, 0.5, 0.3307], ["In", "2n", 0.3452, 0.5, 0.8613]], "relaxed_in": "r²SCAN", "starting_structure": "a calculated one from the Alexandria database"}, "ground_state": {"method": "r²SCAN", "program": "dft", "energy_above_hull_meV_per_atom": 33, "magnetic_order": "antiferromagnetic"}, "notes_on_the_results": {"notes": ["The plasma frequency is 3.05 eV along b, 1.74 at 22° from the normal to the bc plane and 1.59 at 15° from [10−1], with a root mean square of 2.22. On their own k-mesh, these sums have 0.33 states per eV and atom at the Fermi level.", "The resistivity times λ is 22.2 × 10⁻¹⁶ Ω m² along b, 47.6 at 22° from the normal to the bc plane and 58.3 at 15° from [10−1], with a harmonic mean of 36.0."]}, "run_times": {"this_property": ["r²SCAN single point with band energies, 5 runs (11 atoms, 400 k-points, spin-polarised): from 45 s (bands at 105 k-points) to 96 s (bands at 720 k-points) on 16 vCPUs (AMD EPYC), summing to 6.5 min.", "BoltzTraP2, band interpolation and Boltzmann transport, 3 runs (11 atoms, 14 bands): from 3 s (105 irreducible k-points) to 6 s (720 irreducible k-points) on 4 vCPUs (AMD EPYC), summing to 13 s.", "Together these used 1.8 vCPU-hours."]}}